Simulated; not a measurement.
{"formula": "SrCO3", "space_group": "Pnma", "property": "surface energy and band edges", "of": {"face": "(0 0 1)", "termination": "SrO, with 2 O at 0.80 Å beneath it as cut"}, "method": {"name": "r²SCAN on a slab, with HSE06 for the band edges that are marked so", "program": "dft", "known_error": "In our tests on ten faces, ionisation energies were on average 0.4 eV off in HSE06 and 0.8 in r²SCAN, and up to 1.1 and 1.7 too low (MgO), and seven faces' affinities 0.3 and 0.4 eV off on average, and up to 0.9 and 1.2; the surface energy is untested."}, "notes": ["The band edges are the crystal's own, and leave out the face's states in the gap.", "The cut breaks 19.6 Sr–O (2.57 to 2.67 Å) bonds per nm², for the two new faces together.", "The slab is bare and stoichiometric. A learned potential (PET-OMat) chose its cut and starting positions, from which r²SCAN relaxed it, with its middle held. A reconstruction may have been missed.", "The remaining notes are on the crystal's structure and ground state.", "The gap in r²SCAN is typically 20 to 30% too narrow, by our tests."], "values": {"surface_energy_J_per_m2": 0.7, "ionisation_energy_eV": 4.92, "electron_affinity_eV": -0.21, "ionisation_energy_hse06_eV": 5.82, "electron_affinity_hse06_eV": -0.63, "filled_surface_states_above_valence_top_eV": 0.25, "tensile_surface_stress_averaged_over_directions_N_per_m": 0.2, "outer_atoms_move_out_from_slab_middle_A": {"O": 0.03, "Sr": -0.25}}, "structure": {"cell": {"a": 5.987, "b": 5.114, "c": 8.434}, "sites": [["Sr", "4c", 0.2434, 0.25, 0.0837], ["C", "4c", 0.087, 0.25, 0.7416], ["O", "4c", 0.0963, 0.25, 0.5894], ["O", "8d", 0.0876, 0.0321, 0.8183]], "relaxed_in": "r²SCAN", "starting_structure": "a measured one from the Crystallography Open Database", "slab": {"atoms": 60, "thickness_A": 25.3, "surface_cell": {"a": 5.11, "b": 5.99, "gamma": 90.0}}}, "ground_state": {"method": "r²SCAN", "program": "dft", "energy_above_hull_meV_per_atom": 0, "magnetic_order": "none"}, "notes_on_the_results": {"notes": ["The slab's lowest empty level lies 0.5 eV below the crystal's conduction band. It isn't counted as a state of the face, since it is bound by under 0.7 eV, if at all, and so probably spreads into the vacuum."]}, "run_times": {"this_property": ["The learned potential PET-OMat, first guess at the structure, which DFT may not use (20 atoms): 17 s on 4 vCPUs (AMD EPYC).", "The learned potential PET-OMat, screening and relaxations of candidate slabs, 3 runs (at most 128 atoms): from 2.0 min (1 face) to 8.9 min (14 faces) on 16 vCPUs (AMD EPYC), summing to 13 min.", "r²SCAN relaxation in a fixed cell (60 atoms, 8 k-points, cell with vacuum, 6 steps): 4 s on one H100 GPU.", "r²SCAN relaxation in a fixed cell, 4 runs (cell with vacuum): from 16 s (40 atoms, 12 k-points, 6 steps) to 48 s (100 atoms, 8 k-points, 4 steps) on 16 vCPUs (AMD EPYC), summing to 1.9 min.", "r²SCAN relaxation in a fixed cell (40 atoms, 8 k-points, cell with vacuum, 5 steps): 37 s on 4 vCPUs (AMD EPYC 9R45).", "r²SCAN single point, 7 runs: from 7 s (20 atoms, 60 k-points) to 40 s (60 atoms, 8 k-points, cell with vacuum) on 4 vCPUs, summing to 2.4 min.", "r²SCAN single point, 5 runs (cell with vacuum): from 15 s (40 atoms, 16 k-points) to 34 s (100 atoms, 8 k-points) on 16 vCPUs (AMD EPYC), summing to 1.8 min.", "r²SCAN single point with band energies, 3 runs (cell with vacuum): from 38 s (60 atoms, 12 k-points, bands at 22 k-points) to 71 s (100 atoms, 8 k-points, bands at 18 k-points) on 16 vCPUs (AMD EPYC), summing to 2.7 min.", "r²SCAN single point with band energies, 2 runs (20 atoms, bands at 1 k-point): 9 s (24 k-points) and 9 s (36 k-points) on 4 vCPUs (AMD EPYC).", "HSE06 single point with band energies (20 atoms, 24 k-points, bands at 1 k-point): 16 s on 16 vCPUs (AMD EPYC).", "HSE06 single point, 3 runs (cell with vacuum): from 3.1 min (40 atoms, 9 k-points) to 18 min (60 atoms, 6 k-points) on 16 vCPUs (AMD EPYC), summing to 26 min.", "Together these used 12 vCPU-hours and 4 s of an H100.", "These runs were for 3 cuts of its faces together."]}}